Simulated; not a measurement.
{"formula": "Gd2MoO6", "space_group": "C2/c", "property": "surface energy and band edges", "of": {"face": "(0 1 0)", "termination": "2 O, with 2 O at 0.18 Å, 2 O at 0.40 Å and 3 Gd at 1.08 Å beneath it as cut"}, "method": {"name": "r²SCAN on a slab, with HSE06 for the band edges that are marked so", "program": "dft", "known_error": "Magnets with a gap are untested, and on ten faces of other crystals ionisation energies were on average 0.8 eV too low in r²SCAN and 0.4 eV off in HSE06, and up to 1.7 and 1.1 too low."}, "notes": ["The slab was started in the crystal's magnetic order, and no other was tried at the face.", "The band edges are the crystal's own, and leave out the face's states in the gap.", "The moments are sizes, for each element's outermost atoms, however deep those lie. Each is within a sphere whose radius is about 0.4 of its atom's shortest bond, so a change in that bond at the face changes the value by that alone.", "The cut breaks 18.8 Gd–O (2.29 to 2.60 Å) bonds per nm², for the two new faces together.", "The slab's atoms weren't shaken in DFT, so any distortion that orders the orbitals at the face may have been missed. In our tests with a U on six faces whose ions have a choice of orbitals, shaking lowered two surface energies, by 12 and 23%.", "The slab is bare and stoichiometric. A learned potential (PET-OMat, with Tb for Gd) chose its cut and starting positions, from which r²SCAN relaxed it, with its middle held. A reconstruction may have been missed.", "The remaining notes are on the crystal's structure and ground state.", "The gap in r²SCAN is typically 20 to 30% too narrow, by our tests.", "r²SCAN can choose the wrong magnetic order, or give one to a crystal that really has none."], "caution": "The crystal's structure or ground state is in some doubt; see the notes after the results.", "structure": {"cell": {"a": 16.542, "b": 11.184, "c": 5.421, "beta": 108.26}, "sites": [["Gd", "4e", 0, 0.1096, 0.25], ["Gd", "4e", 0, 0.6349, 0.25], ["Gd", "8f", 0.1689, 0.1166, 0.881], ["Mo", "8f", 0.1544, 0.3588, 0.4396], ["O", "8f", 0.073, 0.2367, 0.5862], ["O", "8f", 0.0808, 0.4668, 0.4848], ["O", "8f", 0.092, 0.0175, 0.0796], ["O", "8f", 0.1063, 0.2795, 0.1385], ["O", "8f", 0.2276, 0.2971, 0.736], ["O", "8f", 0.2337, 0.4469, 0.3619]], "relaxed_in": "r²SCAN", "starting_structure": "a calculated one from the Materials Project", "slab": {"atoms": 108, "thickness_A": 16.8, "surface_cell": {"a": 5.42, "b": 15.71, "gamma": 90.9}}}, "values": {"surface_energy_J_per_m2": 1.07, "ionisation_energy_eV": 6.94, "electron_affinity_eV": 4.53, "ionisation_energy_hse06_eV": 7.69, "electron_affinity_hse06_eV": 4.23, "gap_at_face_eV": 1.94, "filled_surface_states_above_valence_top_eV": 0.48, "tensile_surface_stress_averaged_over_directions_N_per_m": 0.9, "outer_atoms_move_out_from_slab_middle_A": {"O": -0.18}, "moment_within_spheres_of_topmost_atoms_μB": {"Gd": 6.75}, "their_moment_within_spheres_in_the_crystal_μB": {"Gd": 6.84}}, "ground_state": {"method": "r²SCAN", "program": "dft", "energy_above_hull_meV_per_atom": 0, "magnetic_order": "antiferromagnetic", "kind_of_order_is_decided_in_this_method": false}, "notes_on_the_results": {"notes": ["The remaining notes are on the crystal's structure and ground state.", "The magnetic order is undecided, since the lowest states are too close to rank with confidence."]}, "run_times": {"this_property": ["The learned potential PET-OMat, first guess at the structure, which DFT may not use (36 atoms): 10 s on 4 vCPUs (Intel Xeon).", "The learned potential PET-OMat, screening and relaxations of candidate slabs, 4 runs: from 2.1 min (at most 96 atoms, 1 face) to 20 min (at most 200 atoms, 12 faces) on 16 vCPUs (AMD EPYC), summing to 30 min.", "r²SCAN relaxation in a fixed cell, 6 runs (6 k-points, spin-polarised, cell with vacuum): from 79 s (72 atoms, 6 steps) to 5.3 min (108 atoms, 8 steps) on 16 vCPUs, summing to 21 min.", "r²SCAN single point, 9 runs (spin-polarised): from 36 s (72 atoms, 3 k-points, cell with vacuum) to 4.6 min (108 atoms, 12 k-points, cell with vacuum) on 16 vCPUs (AMD EPYC), summing to 17 min.", "r²SCAN single point, 3 runs (spin-polarised): from 2.3 min (36 atoms, 36 k-points) to 5.6 min (36 atoms, 32 k-points) on 4 vCPUs, summing to 12 min.", "r²SCAN single point with band energies, 4 runs (spin-polarised): from 21 s (36 atoms, 18 k-points, bands at 1 k-point) to 6.6 min (108 atoms, 12 k-points, bands at 22 k-points, cell with vacuum) on 16 vCPUs (AMD EPYC), summing to 16 min.", "HSE06 single point with band energies (36 atoms, 18 k-points, bands at 5 k-points, spin-polarised): 2.1 min on 32 vCPUs (AMD EPYC).", "HSE06 single point, 3 runs (72 atoms, spin-polarised, cell with vacuum): from 36 min (3 k-points) to 80 min (6 k-points) on 32 vCPUs, summing to 3.2 h.", "Together these used 125 vCPU-hours.", "These runs were for 3 cuts of its faces together."]}}